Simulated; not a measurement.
{"series": "added Cl, on bare Mo(100)", "what_changes": "the coverage", "about": "These values are gathered from the members' own records, and the series may have further members that aren't given here. A pair of members is compared in the methods that have both. The methods disagree on it if two put it in opposite orders, each by more than any stated margin, and it's otherwise too close to tell if one is within that margin. Signs are counted likewise. A percentage is null where the mean size is within the margin. Agreement between methods doesn't show that they're right.", "quantities": [{"quantity": "the mean energy of 1/2 Cl₂(g) → Cl(surface), in eV", "methods_and_checks": ["r²SCAN+rVV10, on the lowest structures that a search on learned potentials and DFT's relaxations found. A mean or a change counts from the starting surface. RPBE and rev-vdW-DF2 are single points on the r²SCAN+rVV10 structures and lattice, and of those only rev-vdW-DF2 has dispersion. The cell keeps the untreated lattice, so a modified layer can be strained. Energies have no zero-point, thermal or spin–orbit terms, and none is a barrier. Against measurements, r²SCAN+rVV10 overbound atoms on metals by a mean 12% of their bonds (28% for halogens), where RPBE erred by 5%, and its shifts of levels were off by 38%. Both missed our marks."], "members": [{"member": "1.3 per nm², or 1/8 for each (1×1) cell of the unreconstructed face", "note": "The added atoms lie on the surface, and break none of its back bonds. These changes count from a shifted, turned or mirrored copy of the starting surface, which is nearer to this structure. Its own record lists a doubt.", "r²SCAN+rVV10": -3.46, "RPBE": -2.85, "rev-vdW-DF2": -3.16}, {"member": "2.5 per nm², or 1/4 for each (1×1) cell of the unreconstructed face", "note": "The added atoms lie on the surface, and break none of its back bonds. These changes count from a shifted, turned or mirrored copy of the starting surface, which is nearer to this structure. Its own record lists a doubt.", "r²SCAN+rVV10": -3.48, "RPBE": -2.87, "rev-vdW-DF2": -3.19}, {"member": "5.1 per nm², or 1/2 for each (1×1) cell of the unreconstructed face", "note": "The added atoms lie on the surface, and break none of its back bonds. These changes count from a shifted, turned or mirrored copy of the starting surface, which is nearer to this structure. Its own record lists a doubt.", "r²SCAN+rVV10": -3.47, "RPBE": -2.84, "rev-vdW-DF2": -3.16}, {"member": "7.6 per nm², or 3/4 for each (1×1) cell of the unreconstructed face", "note": "The added atoms lie on the surface, and break none of its back bonds. Its own record lists a doubt.", "r²SCAN+rVV10": -3.28, "RPBE": -2.57, "rev-vdW-DF2": -3.02}, {"member": "10.1 per nm², or 1 for each (1×1) cell of the unreconstructed face", "note": "The added atoms lie on the surface, and break none of its back bonds. Its own record lists a doubt.", "r²SCAN+rVV10": -3.05, "RPBE": -2.28, "rev-vdW-DF2": -2.83}, {"member": "15.2 per nm², or 3/2 for each (1×1) cell of the unreconstructed face", "note": "Back bonds broken in the cell: 6. Added atoms that lie beneath a neighbour: 2. Atoms other than H, N, O, S and halogens that lie over 1.2 Å from the starting places that they best match: 1 Mo (up to 5.5 Å; 1 lifted by over 1.5 Å, and at most 4.6). New bonds among the surface's own atoms: 1 Mo–Mo. These changes count from a shifted, turned or mirrored copy of the starting surface, which is nearer to this structure. A lifted Mo is in a nearly free MoCl₄ molecule, as its one bond to the rest is 2.80 Å long, against 2.25 for its shortest. Its own record lists a doubt.", "r²SCAN+rVV10": -2.46, "RPBE": -1.8, "rev-vdW-DF2": -2.22}, {"member": "20.2 per nm², or 2 for each (1×1) cell of the unreconstructed face", "note": "Back bonds broken in the cell: 21. Added atoms that lie beneath a neighbour: 5. Atoms other than H, N, O, S and halogens that lie over 1.2 Å from the starting places that they best match: 4 Mo (up to 8.2 Å; 4 lifted by over 1.5 Å, and at most 6.7). New bonds among the surface's own atoms: 5 Mo–Mo. Its own record lists a doubt.", "r²SCAN+rVV10": -2.17, "RPBE": -1.64, "rev-vdW-DF2": -1.97}], "agreement": {"margin": 0.03, "all methods": {"on_each_member's_sign": {"agree": 7, "disagree": 0}, "on_each_pair's_order": {"agree": 18, "disagree": 0, "too_close_to_tell": 3}}, "RPBE against r²SCAN+rVV10": {"on_each_member's_sign": {"agree": 7, "disagree": 0}, "on_each_pair's_order": {"agree": 18, "disagree": 0, "too_close_to_tell": 3}, "mean_difference": 0.646, "mean_absolute_difference_as_percent_of_the_mean_size": 21.2, "mean_absolute_difference_in_changes_between_members_as_percent_of_their_mean_size": 15.3}, "rev-vdW-DF2 against r²SCAN+rVV10": {"on_each_member's_sign": {"agree": 7, "disagree": 0}, "on_each_pair's_order": {"agree": 18, "disagree": 0, "too_close_to_tell": 3}, "mean_difference": 0.26, "mean_absolute_difference_as_percent_of_the_mean_size": 8.5, "mean_absolute_difference_in_changes_between_members_as_percent_of_their_mean_size": 8.5}}}, {"quantity": "the change of the work function, in eV", "methods_and_checks": [{"for": ["1.3 per nm², or 1/8 for each (1×1) cell of the unreconstructed face", "2.5 per nm², or 1/4 for each (1×1) cell of the unreconstructed face", "5.1 per nm², or 1/2 for each (1×1) cell of the unreconstructed face", "7.6 per nm², or 3/4 for each (1×1) cell of the unreconstructed face", "10.1 per nm², or 1 for each (1×1) cell of the unreconstructed face"], "about": "r²SCAN+rVV10, on the lowest structures that a search on learned potentials and DFT's relaxations found. A mean or a change counts from the starting surface. RPBE and rev-vdW-DF2 are single points on the r²SCAN+rVV10 structures and lattice, and of those only rev-vdW-DF2 has dispersion. The cell keeps the untreated lattice, so a modified layer can be strained. Energies have no zero-point, thermal or spin–orbit terms, and none is a barrier. Against measurements, r²SCAN+rVV10 overbound atoms on metals by a mean 12% of their bonds (28% for halogens), where RPBE erred by 5%, and its shifts of levels were off by 38%. Both missed our marks."}, {"for": ["15.2 per nm², or 3/2 for each (1×1) cell of the unreconstructed face", "20.2 per nm², or 2 for each (1×1) cell of the unreconstructed face"], "about": "r²SCAN+rVV10, on the lowest structures that a search on learned potentials and DFT's relaxations found. A mean or a change counts from the starting surface. RPBE and rev-vdW-DF2 are single points on the r²SCAN+rVV10 structures and lattice, and of those only rev-vdW-DF2 has dispersion. The cell keeps the untreated lattice, so a modified layer can be strained. Energies have no zero-point, thermal or spin–orbit terms, and none is a barrier. Against measurements, r²SCAN+rVV10 overbound atoms on metals by a mean 12% of their bonds (28% for halogens), where RPBE erred by 5%, and its shifts of levels were off by 38%. Both missed our marks. A rebuilt layer's shift of levels depends on the structure that its search ended in, which all the methods share. In 76 such layers a second search moved it by a mean 22% (0.24 eV) in r²SCAN+rVV10, and by up to 2 eV, with a change of sign. It moved 78 plain overlayers' shifts by a mean 4%, and seven of those by 0.05 to 0.5 eV."}], "members": [{"member": "1.3 per nm², or 1/8 for each (1×1) cell of the unreconstructed face", "note": "Its own record lists a doubt.", "r²SCAN+rVV10": 0.2, "RPBE": 0.23, "rev-vdW-DF2": 0.2}, {"member": "2.5 per nm², or 1/4 for each (1×1) cell of the unreconstructed face", "note": "Its own record lists a doubt.", "r²SCAN+rVV10": 0.48, "RPBE": 0.51, "rev-vdW-DF2": 0.44}, {"member": "5.1 per nm², or 1/2 for each (1×1) cell of the unreconstructed face", "note": "Its own record lists a doubt.", "r²SCAN+rVV10": 0.85, "RPBE": 0.9, "rev-vdW-DF2": 0.76}, {"member": "7.6 per nm², or 3/4 for each (1×1) cell of the unreconstructed face", "note": "Its own record lists a doubt.", "r²SCAN+rVV10": 1.12, "RPBE": 1.13, "rev-vdW-DF2": 0.99}, {"member": "10.1 per nm², or 1 for each (1×1) cell of the unreconstructed face", "note": "Its own record lists a doubt.", "r²SCAN+rVV10": 1.08, "RPBE": 1.07, "rev-vdW-DF2": 0.93}, {"member": "15.2 per nm², or 3/2 for each (1×1) cell of the unreconstructed face", "note": "Its own record lists a doubt.", "r²SCAN+rVV10": 1.87, "RPBE": 1.74, "rev-vdW-DF2": 1.44}, {"member": "20.2 per nm², or 2 for each (1×1) cell of the unreconstructed face", "note": "Its own record lists a doubt.", "r²SCAN+rVV10": 1.04, "RPBE": 1.05, "rev-vdW-DF2": 0.83}], "agreement": {"margin": 0.03, "all methods": {"on_each_member's_sign": {"agree": 7, "disagree": 0}, "on_each_pair's_order": {"agree": 20, "disagree": 0, "too_close_to_tell": 1}}, "RPBE against r²SCAN+rVV10": {"on_each_member's_sign": {"agree": 7, "disagree": 0}, "on_each_pair's_order": {"agree": 20, "disagree": 0, "too_close_to_tell": 1}, "mean_difference": -0.00143, "mean_absolute_difference_as_percent_of_the_mean_size": 4.1, "mean_absolute_difference_in_changes_between_members_as_percent_of_their_mean_size": 9.8}, "rev-vdW-DF2 against r²SCAN+rVV10": {"on_each_member's_sign": {"agree": 7, "disagree": 0}, "on_each_pair's_order": {"agree": 21, "disagree": 0}, "mean_difference": -0.15, "mean_absolute_difference_as_percent_of_the_mean_size": 15.8, "mean_absolute_difference_in_changes_between_members_as_percent_of_their_mean_size": 25.9}}}, {"quantity": "the energy to take off Mo(g), in eV", "methods_and_checks": ["r²SCAN+rVV10. Each value is one local removal from the lowest structure that a search found, with ligands from within 5 Å. What stays behind was only relaxed, so a value is an upper bound, and can jump by several eV between members with the atom that was within reach and how well its hole heals. All the methods share those structures, so their agreement doesn't make such a jump a trend in etching. None has been checked against a measurement. RPBE and rev-vdW-DF2 are single points on the r²SCAN+rVV10 structures and lattice, and of those only rev-vdW-DF2 has dispersion. The cell keeps the untreated lattice, so a modified layer can be strained. Energies have no zero-point, thermal or spin–orbit terms, and none is a barrier."], "members": [{"member": "1.3 per nm², or 1/8 for each (1×1) cell of the unreconstructed face", "note": "Bonds cut: 6 Mo–Mo and 1 Mo–Cl. Its own record lists a doubt.", "r²SCAN+rVV10": 6.37, "RPBE": 5.89, "rev-vdW-DF2": 7.07}, {"member": "2.5 per nm², or 1/4 for each (1×1) cell of the unreconstructed face", "note": "Bonds cut: 6 Mo–Mo and 1 Mo–Cl. Its own record lists a doubt.", "r²SCAN+rVV10": 6.43, "RPBE": 5.93, "rev-vdW-DF2": 7.12}, {"member": "5.1 per nm², or 1/2 for each (1×1) cell of the unreconstructed face", "note": "Bonds cut: 6 Mo–Mo and 1 Mo–Cl. With the rest in its lowest known form it would be 6.76 eV in r²SCAN+rVV10, by a run with a doubt. Its own record lists a doubt.", "r²SCAN+rVV10": 7.0, "RPBE": 6.49, "rev-vdW-DF2": 7.51}, {"member": "7.6 per nm², or 3/4 for each (1×1) cell of the unreconstructed face", "note": "Bonds cut: 4 Mo–Mo and 1 Mo–Cl. Its own record lists a doubt.", "r²SCAN+rVV10": 6.35, "RPBE": 5.94, "rev-vdW-DF2": 7.09}, {"member": "10.1 per nm², or 1 for each (1×1) cell of the unreconstructed face", "note": "Bonds cut: 4 Mo–Mo and 2 Mo–Cl. With the rest in its lowest known form it would be 6.25 eV in r²SCAN+rVV10, by a run with a doubt. Its own record lists a doubt.", "r²SCAN+rVV10": 6.61, "RPBE": 6.28, "rev-vdW-DF2": 7.46}], "agreement": {"margin": 0.03, "all methods": {"on_each_member's_sign": {"agree": 5, "disagree": 0}, "on_each_pair's_order": {"agree": 8, "disagree": 0, "too_close_to_tell": 2}}, "RPBE against r²SCAN+rVV10": {"on_each_member's_sign": {"agree": 5, "disagree": 0}, "on_each_pair's_order": {"agree": 8, "disagree": 0, "too_close_to_tell": 2}, "mean_difference": -0.446, "mean_absolute_difference_as_percent_of_the_mean_size": 6.8, "mean_absolute_difference_in_changes_between_members_as_percent_of_their_mean_size": 29.2}, "rev-vdW-DF2 against r²SCAN+rVV10": {"on_each_member's_sign": {"agree": 5, "disagree": 0}, "on_each_pair's_order": {"agree": 8, "disagree": 0, "too_close_to_tell": 2}, "mean_difference": 0.698, "mean_absolute_difference_as_percent_of_the_mean_size": 10.7, "mean_absolute_difference_in_changes_between_members_as_percent_of_their_mean_size": 47.4}}}, {"quantity": "the energy to take off MoCl₄(g), in eV", "methods_and_checks": ["r²SCAN+rVV10. Each value is one local removal from the lowest structure that a search found, with ligands from within 5 Å. What stays behind was only relaxed, so a value is an upper bound, and can jump by several eV between members with the atom that was within reach and how well its hole heals. All the methods share those structures, so their agreement doesn't make such a jump a trend in etching. None has been checked against a measurement. RPBE and rev-vdW-DF2 are single points on the r²SCAN+rVV10 structures and lattice, and of those only rev-vdW-DF2 has dispersion. The cell keeps the untreated lattice, so a modified layer can be strained. Energies have no zero-point, thermal or spin–orbit terms, and none is a barrier."], "members": [{"member": "7.6 per nm², or 3/4 for each (1×1) cell of the unreconstructed face", "note": "Bonds cut: 5 Mo–Mo and 6 Mo–Cl. It had 2 of its 4 ligands, and took 2 from other atoms. Its own record lists a doubt.", "r²SCAN+rVV10": 8.58, "RPBE": 5.75, "rev-vdW-DF2": 8.31}, {"member": "10.1 per nm², or 1 for each (1×1) cell of the unreconstructed face", "note": "Bonds cut: 4 Mo–Mo and 6 Mo–Cl. It had 2 of its 4 ligands, and took 2 from other atoms. Its own record lists a doubt.", "r²SCAN+rVV10": 6.67, "RPBE": 3.47, "rev-vdW-DF2": 6.66}, {"member": "15.2 per nm², or 3/2 for each (1×1) cell of the unreconstructed face", "note": "Bonds cut: 1 Mo–Cl. It had 4 of its 4 ligands already. Its own record lists a doubt.", "r²SCAN+rVV10": 0.63, "RPBE": -0.52, "rev-vdW-DF2": 0.54}, {"member": "20.2 per nm², or 2 for each (1×1) cell of the unreconstructed face", "note": "Bonds cut: 3 Mo–Mo and 7 Mo–Cl. It had 4 of its 4 ligands, but by the net change it left 2 of those behind, and took 2 from other atoms. With the rest in its lowest known form it would be 3.74 eV in r²SCAN+rVV10, by a run with a doubt. Its own record lists a doubt.", "r²SCAN+rVV10": 4.41, "RPBE": 3.14, "rev-vdW-DF2": 4.32}], "agreement": {"margin": 0.03, "all methods": {"on_each_member's_sign": {"agree": 3, "disagree": 1}, "on_each_pair's_order": {"agree": 6, "disagree": 0}}, "RPBE against r²SCAN+rVV10": {"on_each_member's_sign": {"agree": 3, "disagree": 1}, "on_each_pair's_order": {"agree": 6, "disagree": 0}, "mean_difference": -2.11, "mean_absolute_difference_as_percent_of_the_mean_size": 41.6, "mean_absolute_difference_in_changes_between_members_as_percent_of_their_mean_size": 29.5}, "rev-vdW-DF2 against r²SCAN+rVV10": {"on_each_member's_sign": {"agree": 4, "disagree": 0}, "on_each_pair's_order": {"agree": 6, "disagree": 0}, "mean_difference": -0.115, "mean_absolute_difference_as_percent_of_the_mean_size": 2.3, "mean_absolute_difference_in_changes_between_members_as_percent_of_their_mean_size": 3.0}}}, {"quantity": "the energy to take off MoCl₅(g), in eV", "methods_and_checks": ["r²SCAN+rVV10. Each value is one local removal from the lowest structure that a search found, with ligands from within 5 Å. What stays behind was only relaxed, so a value is an upper bound, and can jump by several eV between members with the atom that was within reach and how well its hole heals. All the methods share those structures, so their agreement doesn't make such a jump a trend in etching. None has been checked against a measurement. RPBE and rev-vdW-DF2 are single points on the r²SCAN+rVV10 structures and lattice, and of those only rev-vdW-DF2 has dispersion. The cell keeps the untreated lattice, so a modified layer can be strained. Energies have no zero-point, thermal or spin–orbit terms, and none is a barrier."], "members": [{"member": "7.6 per nm², or 3/4 for each (1×1) cell of the unreconstructed face", "note": "Bonds cut: 4 Mo–Mo and 9 Mo–Cl. It had 1 of its 5 ligands, and took 4 from other atoms. With the rest in its lowest known form it would be 11.05 eV in r²SCAN+rVV10, by a run with a doubt. Its own record lists a doubt.", "r²SCAN+rVV10": 11.18, "RPBE": 7.95, "rev-vdW-DF2": 10.46}, {"member": "10.1 per nm², or 1 for each (1×1) cell of the unreconstructed face", "note": "Bonds cut: 4 Mo–Mo and 8 Mo–Cl. It had 2 of its 5 ligands, and took 3 from other atoms. Its own record lists a doubt.", "r²SCAN+rVV10": 9.16, "RPBE": 5.36, "rev-vdW-DF2": 8.7}, {"member": "15.2 per nm², or 3/2 for each (1×1) cell of the unreconstructed face", "note": "Bonds cut: 2 Mo–Cl. It had 5 of its 5 ligands already. Its own record lists a doubt.", "r²SCAN+rVV10": 2.24, "RPBE": 0.32, "rev-vdW-DF2": 1.84}, {"member": "20.2 per nm², or 2 for each (1×1) cell of the unreconstructed face", "note": "Bonds cut: 3 Mo–Mo and 8 Mo–Cl. It had 3 of its 5 ligands, and took 2 from other atoms. Its own record lists a doubt.", "r²SCAN+rVV10": 5.4, "RPBE": 4.64, "rev-vdW-DF2": 5.49}], "agreement": {"margin": 0.03, "all methods": {"on_each_member's_sign": {"agree": 4, "disagree": 0}, "on_each_pair's_order": {"agree": 6, "disagree": 0}}, "RPBE against r²SCAN+rVV10": {"on_each_member's_sign": {"agree": 4, "disagree": 0}, "on_each_pair's_order": {"agree": 6, "disagree": 0}, "mean_difference": -2.43, "mean_absolute_difference_as_percent_of_the_mean_size": 34.7, "mean_absolute_difference_in_changes_between_members_as_percent_of_their_mean_size": 34.1}, "rev-vdW-DF2 against r²SCAN+rVV10": {"on_each_member's_sign": {"agree": 4, "disagree": 0}, "on_each_pair's_order": {"agree": 6, "disagree": 0}, "mean_difference": -0.372, "mean_absolute_difference_as_percent_of_the_mean_size": 6.0, "mean_absolute_difference_in_changes_between_members_as_percent_of_their_mean_size": 8.1}}}]}